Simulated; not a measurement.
{"formula": "HfNb2N", "space_group": "P4/nmm", "property": "relaxed structure and formation energy", "method": {"name": "r²SCAN", "program": "dft", "known_error": "On compounds other than oxides and halides in our tests, it missed measured formation enthalpies by 0.06 eV per atom and volumes by 1.6% on average. Its competing phases and elements may have used any of our builds. Put on one zero, their energies agreed within 0.13 meV per atom in nine of ten, but about one magnetic run in fifty ended in another state."}, "notes": ["A learned potential took the relaxation's first steps, and DFT finished it. No distortion of lower symmetry was looked for, except any that an order of spins or orbitals brings, so the crystal may be unstable against one.", "The values with spin–orbit coupling rest on a further run, with no atom moved. All the others leave it out.", "The hull is built from a list of measured and predicted phases of these elements, in the same method. Most of those were relaxed by a learned potential and then loosely by DFT, which in a few left the potential's cell as it was.", "In our tests the cohesive energies of 22 transition metals missed by 0.4 eV per atom on average, and a compound carries its elements' errors in proportion.", "The states at the Fermi level are averaged over about 0.1 eV.", "A label such as Nb1 counts that element's sites, in the structure's order.", "The formation energy is relative to hcp Hf, bcc Nb and N₂ molecules.", "Our list of phases has no other structure of this formula, so none was compared."], "structure": {"origin_choice": 2, "cell": {"a": 3.279, "c": 11.228}, "sites": [["Hf", "2c", 0.25, 0.25, 0.1], ["Nb", "2c", 0.25, 0.25, 0.4257], ["Nb", "2c", 0.25, 0.25, 0.7135], ["N", "2c", 0.25, 0.25, 0.9065]], "relaxed_in": "r²SCAN", "before_relaxation": {"source": "a calculated one from the Alexandria database", "space_group": "P4/nmm", "origin_choice": 2, "cell": {"a": 3.282, "c": 11.359}, "sites": [["Hf", "2c", 0.25, 0.25, 0.0986], ["Nb", "2c", 0.25, 0.25, 0.4261], ["Nb", "2c", 0.25, 0.25, 0.7145], ["N", "2c", 0.25, 0.25, 0.9069]]}}, "values": {"formation_energy_eV_per_atom": -0.897, "energy_above_hull_meV_per_atom": 62, "cohesive_energy_eV_per_atom": 6.9, "band_gap_eV": 0.0, "states_at_fermi_level_per_eV_per_atom": 0.56, "unenhanced_sommerfeld_coefficient_mJ_per_K2_per_mol_of_atoms": 1.31, "density_g_per_cm3": 10.41, "volume_Å3_per_atom": 15.09, "magnetic_order": "none", "formation_energy_with_spin_orbit_eV_per_atom": -0.895, "band_gap_with_spin_orbit_eV": 0.0, "states_at_fermi_level_with_spin_orbit_per_eV_per_atom": 0.56, "dimensions_of_bonding": 3, "is_polar": false, "nearest_neighbours_Å": {"Hf–N": 2.17, "Nb–N": 2.17, "Nb–Nb": 2.8}, "neighbours": {"Hf": "5 N (1 at 2.17 and 4 at 2.32 Å), 5 Nb (4 at 3.12 and 1 at 3.66 Å) and 8 Hf (4 at 3.23 and 4 at 3.28 Å)", "Nb1": "13 Nb (8 at 2.80 to 2.86 and 5 at 3.23 to 3.28 Å) and 1 Hf at 3.66 Å", "Nb2": "1 N at 2.17 Å, 9 Nb (4 at 2.80, 1 at 3.23 and 4 at 3.28 Å) and 4 Hf at 3.12 Å", "N": "1 Nb at 2.17 Å and 5 Hf (1 at 2.17 and 4 at 2.32 Å) [NNbHf₅ octahedron]"}, "lowest_mixture_of_other_formulas": [{"formula": "HfN", "space_group": "P6_3/mmc", "share_of_atoms": 0.5, "formation_energy_eV_per_atom": -1.918, "structure_is_from": "OQMD"}, {"formula": "Nb", "share_of_atoms": 0.5}], "energy_above_that_mixture_meV_per_atom": 62}, "notes_on_the_results": {"notes": ["Through its 5 N, Hf shares edges with 8 Hf, and corners with 4 Hf (Hf–N–Hf 176°). That count leaves out Nb.", "The HfN in the mixture lies 39 meV per atom below a measured form, which is in space group Fm-3m (COD 1539063).", "No lower state came from starting with parallel or opposed spins. The first, coarse run had moments, which died in the relaxation."]}, "run_times": {"relaxation_and_ground_state": ["The learned potential PET-MAD, first guess at the structure, which DFT may not use (8 atoms): 14 s on 4 vCPUs (AMD EPYC).", "r²SCAN single point, 9 runs: from 13 s (8 atoms, 256 k-points, light settings) to 37 s (16 atoms, 128 k-points, spin-polarised, light settings) on 4 vCPUs (Intel Xeon), summing to 3.5 min.", "r²SCAN single point, 2 runs (16 atoms, 128 k-points, spin-polarised, light settings): 7 to 8 s each on 16 vCPUs (AMD EPYC).", "r²SCAN relaxation, 3 runs (8 atoms): from 19 s to 28 s (both of those: 324 k-points, spin-polarised, 8 steps) on 16 vCPUs, summing to 68 s.", "r²SCAN single point with band energies (8 atoms, 392 k-points, bands at 164 k-points): 27 s on 4 vCPUs (Intel Xeon).", "r²SCAN single point with density of states (8 atoms, 243 k-points, 1,944-point k-mesh for the density of states): 20 s on 4 vCPUs (Intel Xeon).", "r²SCAN+SOC single point with density of states (8 atoms, 243 k-points, 1,944-point k-mesh for the density of states): 13 s on 16 vCPUs (AMD EPYC).", "Together these used 44 vCPU-minutes."]}}